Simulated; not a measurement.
{"formula": "NbNiP8", "space_group": "P-31c", "property": "magnetic moments under pressure", "method": {"name": "r²SCAN, from cells of slightly less and more volume with the shape and atoms relaxed, at 0 K", "program": "dft", "known_error": "In our tests of r²SCAN on three strongly magnetic metals, the net moment's fall with pressure was within 12% of the measured one in two of them, but three times too small in YFe₂, and in 29 crystals whose d ln m/d ln V was 1 or more, another meta-GGA found no magnetic order in half, and typically differed by a factor of two in the rest."}, "caution": "The crystal's structure or ground state is in some doubt; see the notes after the results.", "values": {"log_moment_slope_with_log_volume": null, "hydrostatic_bulk_modulus_GPa": 124}, "structure": {"cell": {"a": 6.313, "c": 8.885}, "sites": [["Nb", "2c", "1/3", "2/3", 0.25], ["Ni", "2b", 0, 0, 0], ["P", "4f", "1/3", "2/3", 0.5411], ["P", "12i", 0.05, 0.3195, 0.6519]], "relaxed_in": "r²SCAN", "starting_structure": "a guess, made by putting other elements into another crystal's structure, and relaxing or resizing it with learned potentials"}, "ground_state": {"method": "r²SCAN", "program": "dft", "energy_above_hull_meV_per_atom": 16, "magnetic_order": "ferromagnetic"}, "notes_on_the_results": {"notes": ["With 2% less and more volume (steps of 0.02 in ln V), and the shape and atoms relaxed, in the same magnetic order, the pressure changes by +2.61 and −2.37 GPa, which is a bulk modulus of 124 GPa. Each 1% of volume changes a by 0.35% and c by 0.31%.", "The remaining notes are on the crystal's structure and ground state.", "DFT often gives a metal weak moments that the real one lacks, so this one's may not be real."]}, "run_times": {"this_property": ["r²SCAN relaxation in a fixed cell, 5 runs (20 atoms, 384 k-points, spin-polarised): from 20 s (1 step) to 44 s (3 steps) on 16 vCPUs (AMD EPYC), summing to 2.6 min."]}}